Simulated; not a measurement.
{"formula": "Eu5Si3O12F", "space_group": "P-1", "property": "magnetic ground state among collinear orders", "method": {"name": "r²SCAN", "program": "dft", "known_error": "On compounds whose moments are Eu's in our tests, it told rightly whether a magnet has a net moment or is an antiferromagnet in 40 of 65, gave a net moment to 25 of the 51 antiferromagnets, and gave moments to all 6 that have no magnetic order. Its competing phases and elements may have used any of our builds. Put on one zero, their energies agreed within 0.13 meV per atom in nine of ten, but about one magnetic run in fifty ended in another state."}, "notes": ["The moments are spins alone, and a site's is that within a sphere whose radius is about 0.4 of its atom's shortest bond.", "A label such as Eu1 counts that element's sites, in the structure's order.", "The polarisation is averaged over about 0.1 eV.", "r²SCAN can make the volume of a compound of divalent Eu 5% too small. It also binds trivalent Eu too weakly, by about 0.6 eV for each Eu atom beyond its usual error, in our test against measurement.", "r²SCAN can choose the wrong magnetic order in a metal."], "caution": "Some of these results are doubtful; see the notes after them.", "structure": {"cell": {"a": 7.055, "b": 9.547, "c": 9.601, "alpha": 119.79, "beta": 90.61, "gamma": 90.41}, "sites": [["Eu", "2i", 0.0005, 0.1528, 0.34], ["Eu", "2i", 0.236, 0.5057, 0.745], ["Eu", "2i", 0.2507, 0.7456, 0.2555], ["Eu", "2i", 0.2612, 0.253, 0.9882], ["Eu", "2i", 0.4997, 0.8359, 0.6906], ["Si", "2i", 0.2326, 0.8987, 0.0287], ["Si", "2i", 0.2582, 0.1321, 0.6049], ["Si", "2i", 0.2603, 0.4759, 0.3653], ["O", "2i", 0.0572, 0.2264, 0.633], ["O", "2i", 0.0584, 0.8447, 0.1032], ["O", "2i", 0.0943, 0.4414, 0.2327], ["O", "2i", 0.2231, 0.8136, 0.8343], ["O", "2i", 0.2284, 0.3742, 0.4593], ["O", "2i", 0.2305, 0.0961, 0.1187], ["O", "2i", 0.2582, 0.0139, 0.6809], ["O", "2i", 0.2704, 0.6689, 0.4897], ["O", "2i", 0.284, 0.0346, 0.4104], ["O", "2i", 0.4193, 0.2718, 0.696], ["O", "2i", 0.4283, 0.8522, 0.0869], ["O", "2i", 0.4512, 0.4002, 0.2591], ["F", "2i", 0.2525, 0.5104, 0.9957]], "relaxed_in": "r²SCAN", "starting_structure": "a measured one from the Crystallography Open Database"}, "values": {"magnetic_order": "ferromagnetic", "kind_of_order_is_decided_in_this_method": false, "net_moment_μB_per_formula_unit": 32.0, "magnetisation_T": 1.33, "site_moments_μB": {"Eu1": 6.25, "Eu5": 6.26, "Eu3": 6.27, "Eu2": 6.25, "Eu4": 6.28}, "spin_polarisation_at_fermi_level_percent": 100, "whole_band_gap_of_the_insulating_spin_eV": 5.84, "list_of_orders_from_another_structure_or_filling": [{"order": "spins opposed in half of the Eu–Eu pairs at 3.53 Å, 5/12 at 4.02 Å and 1/4 at 4.10 Å", "energy_meV_per_magnetic_atom": -25}, {"order": "spins opposed in all of the Eu–Eu pairs at 3.53 Å, half at 4.02 Å and half at 4.10 Å", "energy_meV_per_magnetic_atom": -25}, {"order": "spins opposed in half of the Eu–Eu pairs at 3.53 Å, 5/12 at 4.02 Å and 5/12 at 4.10 Å", "energy_meV_per_magnetic_atom": -25}, {"order": "spins opposed in half of the Eu–Eu pairs at 3.53 Å, 7/12 at 4.02 Å and 5/12 at 4.10 Å", "energy_meV_per_magnetic_atom": -25}, {"order": "parallel spins", "energy_meV_per_magnetic_atom": 0}]}, "ground_state": {"method": "r²SCAN", "program": "dft", "energy_above_hull_meV_per_atom": 0}, "notes_on_the_results": {"notes": ["By their coarse meshes of k-points, the list's energies can be several meV off.", "The crystal's relaxation began in space group P6_3/m with 42 atoms in the primitive cell, and didn't keep that symmetry.", "Its Eu has a moment of about 6 μB, which marks it as trivalent, or nearly so. The real trivalent ion has no moment in its ground state, since its orbital moment, which is left out here, cancels its spin. r²SCAN also puts its one empty majority-spin 4f level at or just above the Fermi level, which closes any real gap or makes it far too narrow.", "The magnetic order is undecided, since the lowest states are too close to rank with confidence. One of them has opposed spins and no net moment, and the values are for another.", "This is the lowest state found from 71 collinear starts. The list's distances and energies, per Eu, are from rougher runs with fewer k-points, on the structure to which parallel spins first relaxed. With the two compared states relaxed and with the full k-points, the best other state (spins opposed in half of the pairs at 3.53 Å, half at 4.02 Å and none at 4.10 Å) lies 2.0 meV per Eu higher. The list leaves out further states, from −25 up.", "Parallel spins gain 33 meV per Eu on leaving the crystal's symmetry, under which the electrons share a degenerate level's orbitals equally. That comes from filling some of those orbitals rather than others, together with the distortion, and mostly from the filling if the atoms hardly move.", "The list is from before parallel spins gained 33 meV per Eu, so its differences hold much of that gain, and aren't couplings of the spins.", "The ground state's Fermi level lies less than 0.1 eV above a gap of about 0.4 eV, with 4 electrons between them for every 42 atoms, and less than 0.1 eV below a gap of about 3.2 eV, with 6 holes between them for every 42 atoms. It is a half-metal, with its gap in the minority spin. r²SCAN puts europium's filled 4f states too high, which often closes a gap, and then makes its magnetic order and spin polarisation unreliable. In that functional the crystal's electrons nearly fill whole bands, so the real one may well be a semiconductor."]}}